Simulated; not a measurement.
{"formula": "C8H8O4W", "space_group": "Aea2", "property": "band gap", "method": {"name": "HSE06, without phonons or spin–orbit coupling, but for the values that name the coupling", "program": "dft", "known_error": "In our tests on crystals of molecules or rare-gas atoms, HSE06's gap was 2 to 4.6 eV narrower than our G₀W₀'s and 3.8 narrower than one measured band gap, though 0.3 above one edge of absorption."}, "notes": ["The change that spin–orbit coupling makes to the gap is from HSE06 made self-consistent with it.", "Coordinates of k are in the reciprocal axes of the conventional cell."], "structure": {"cell": {"a": 12.229, "b": 6.192, "c": 12.34}, "sites": [["W", "4a", 0, 0, -0.0008], ["H", "8b", 0.0812, 0.0643, 0.4811], ["H", "8b", 0.1457, 0.227, 0.376], ["H", "8b", 0.1689, 0.2862, 0.6226], ["H", "8b", 0.2335, 0.4514, 0.5181], ["C", "8b", 0.0643, 0.1957, 0.1157], ["C", "8b", 0.0806, 0.1686, 0.8818], ["C", "8b", 0.117, 0.218, 0.4588], ["C", "8b", 0.1672, 0.3442, 0.5399], ["O", "8b", 0.1001, 0.3083, 0.1806], ["O", "8b", 0.1257, 0.2647, 0.816]], "relaxed_in": "r²SCAN+rVV10", "starting_structure": "a measured one from the Crystallography Open Database"}, "values": {"band_gap_eV": 4.14, "gap_type": "indirect, but nearly direct", "valence_top_at": "zone-boundary point k = (0, 0, 1)", "conduction_bottom_at": "Γ", "least_direct_gap_eV": 4.15, "least_direct_gap_at": "Γ", "band_gap_with_spin_orbit_eV": 4.03, "gap_type_with_spin_orbit": "direct, or nearly so", "least_direct_gap_with_spin_orbit_eV": 4.03}, "ground_state": {"method": "r²SCAN+rVV10", "program": "dft", "energy_above_hull_meV_per_atom": 374, "band_gap_eV": 3.4, "band_gap_with_spin_orbit_eV": 3.32, "magnetic_order": "none"}, "notes_on_the_results": {"notes": ["The remaining notes are on the crystal's structure and ground state.", "Its volume ends 6% smaller than in the measured structure from which it began. The calculation leaves out thermal and zero-point expansion."]}, "run_times": {"this_property": ["HSE06 single point with band energies (42 atoms, 18 k-points, bands at 5 k-points): 52 s on 16 vCPUs (Intel Xeon).", "HSE06 single point (42 atoms, 12 k-points): 42 s on 16 vCPUs (Intel Xeon).", "HSE06+SOC single point (42 atoms, 12 k-points): 3.1 min on 16 vCPUs (Intel Xeon).", "Together these used 75 vCPU-minutes."]}}